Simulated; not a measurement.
{"formula": "Rb2CuCoCl6", "space_group": "C2/m", "property": "orbital make-up of the electronic states", "method": {"name": "r²SCAN+U (U = 2.3 eV on Co), with Löwdin's projections of the states", "program": "our DFT code", "known_error": "In our tests on eleven compounds of Cr to Ni, VASP's U, which acts on other orbitals than our DFT code's, gave the d states 1 to 9 points more of the valence edge, in one made the lowest empty state another band's, and moved the d states' centre up by up to 0.4 eV and the anion's p down by up to 0.6 in the five where those were compared, while another choice of orbitals often changes a share by 10 to 60% of itself."}, "notes": ["Our DFT code projects the states on free atoms' orbitals, made orthogonal by Löwdin's method, and our own script averages over energy, so counts and shares are approximate.", "A shell's centre is the mean energy of the middle 80% of its filled states, over all its element's atoms, and its marks are the means around their 10% and 90% points. Its count includes its share of the bonds, so a formally empty shell has one too.", "Energies are from the valence-band top, and states are counted down to −12 eV, or −17 for Rb 4p and Cl 3p. A shell may have gaps between its marks, so its centre is a mean and needn't be a level. Weight in a distant band can pull a mark far out, and the centre too.", "The U lowers the filled states of the shell that it acts on and raises the empty ones, so these figures depend on its size.", "The shares of the highest filled and the lowest empty state are means over any states that are degenerate with them. Those within 0.3 eV can differ, since a flatter band nearby can outweigh that state.", "The rest of the states lies in shells that aren't named, such as most elements' outer s, or in no orbital, as between the atoms. Most metals' empty p shells aren't projected on, so their neighbours' counts and shares take in part of that weight.", "These states are calculated without spin–orbit coupling, which would split Rb 4p.", "The remaining notes are on the crystal's structure and ground state.", "r²SCAN binds monovalent Cu in halides too weakly against divalent Cu and the metal, by 0.3 to 0.5 eV for each Cu atom in our tests against measurement. So it makes the real CuCl, CuBr and CuI unstable, and halides with less Cu too stable.", "r²SCAN+U can choose the wrong magnetic order, or give one to a crystal that really has none.", "With a U, an order of the d orbitals can distort a crystal far more than it really does."], "caution": "The crystal's structure or ground state is in some doubt; see the notes after the results.", "values": {"filled_shells": {"Rb 4p": {"electrons_per_atom": 6.0, "centre_eV": -9.15, "lower_mark_eV": -9.2, "upper_mark_eV": -9.1}, "Cu 3d": {"electrons_per_atom": 9.4, "centre_eV": -2.15, "lower_mark_eV": -3.9, "upper_mark_eV": -0.9}, "Co 3d": {"electrons_per_atom": 7.2, "centre_eV": -3.59, "lower_mark_eV": -5.3, "upper_mark_eV": -1.1}, "Cl 3p": {"electrons_per_atom": 5.6, "centre_eV": -2.14, "lower_mark_eV": -4.3, "upper_mark_eV": -0.9}}, "shares_within_0.3_eV_of_the_valence_band_top_percent": {"Cl 3p": 52, "Cu 3d": 34, "Co 3d": 8, "the rest": 6}, "shares_within_0.3_eV_of_the_conduction_band_bottom_percent": {"Cu 3d": 48, "Cl 3p": 45, "Co 3d": 3, "the rest": 4}, "shares_of_the_highest_filled_state_percent": {"Cl 3p": 50, "Cu 3d": 32, "Co 3d": 9, "the rest": 9}, "shares_of_the_lowest_empty_state_percent": {"Cu 3d": 54, "Cl 3p": 42, "the rest": 4}, "other_spins_edge_below_the_valence_band_top_eV": 0.38, "other_spins_edge_above_the_conduction_band_bottom_eV": 1.67, "top_and_bottom_have_opposite_spins": false}, "structure": {"cell": {"a": 12.405, "b": 6.86, "c": 6.837, "beta": 123.25}, "sites": [["Rb", "4i", 0.25, 0, 0.7499], ["Cu", "2a", 0, 0, 0], ["Co", "2d", 0, 0.5, 0.5], ["Cl", "4i", 0.2767, 0, 0.2764], ["Cl", "8j", 0.0008, 0.2376, 0.7622]], "relaxed_in": "r²SCAN+U (U = 2.3 eV on Co)", "starting_structure": "a calculated one from the Alexandria database"}, "ground_state": {"method": "r²SCAN+U", "program": "our DFT code", "energy_above_hull_meV_per_atom": 19, "magnetic_order": "ferrimagnetic", "kind_of_order_is_decided_in_this_method": false}, "notes_on_the_results": {"notes": ["The highest energy at which Rb 4p holds most of the states is −9.07 eV, and the next band begins 3.25 eV above that.", "The remaining notes are on the crystal's structure and ground state.", "The crystal's structure is within 0.1 Å of space group I4/mmm.", "The crystal's relaxation began in space group I4/mmm with 10 atoms in the primitive cell, and didn't keep that symmetry.", "The magnetic order is undecided, since the lowest states are too close to rank with confidence.", "The gap depends on the order: in r²SCAN+U and on the same k-points, another state, with opposed spins and no net moment, has a gap that is 0.29 eV wider.", "The electrons with a U may settle in several states, and this is the lowest that a search found in this cell.", "The crystal has moments on Cu, which has no U, and in our tests on such compounds the gap in r²SCAN+U was typically a third of HSE06's."]}, "run_times": {"this_property": ["Our DFT code, r²SCAN+U single point with density of states (10 atoms, 180 k-points, 1,210-point k-mesh for the density of states, spin-polarised): 41 s on 16 vCPUs (AMD EPYC)."]}}